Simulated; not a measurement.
{"formula": "Na2Cr2SnSe6", "space_group": "C2/m", "property": "magnetic ground state among collinear orders", "method": {"name": "r²SCAN", "program": "dft", "known_error": "On insulators without a U in our tests, it told rightly whether a magnet has a net moment or is an antiferromagnet in 124 of 135, missed measured ordered moments by 0.4 μB on average, and gave an order to 9 of 22 that really have none. Its competing phases and elements may have used any of our builds. Put on one zero, their energies agreed within 0.13 meV per atom in nine of ten, but about one magnetic run in fifty ended in another state."}, "notes": ["The moments are spins alone, and a site's is that within a sphere whose radius is about 0.4 of its atom's shortest bond.", "A label such as Se2 counts that element's sites, in the structure's order.", "The values with spin–orbit coupling rest on a further run, with no atom moved and the spins started along c. All the others leave it out.", "With spin–orbit coupling a gap in r²SCAN is usually too narrow, so it needn't be nearer the real one than the gap without."], "caution": "Some of these results are doubtful; see the notes after them.", "structure": {"cell": {"a": 6.502, "b": 11.361, "c": 7.313, "beta": 106.62}, "sites": [["Na", "4g", 0, 0.1621, 0], ["Cr", "4h", 0, 0.3321, 0.5], ["Sn", "2c", 0, 0, 0.5], ["Se", "4i", 0.2802, 0, 0.2935], ["Se", "8j", 0.2403, 0.1754, 0.7047]], "relaxed_in": "r²SCAN", "starting_structure": "a calculated one from the Alexandria database"}, "values": {"magnetic_order": "antiferromagnetic", "kind_of_order_is_decided_in_this_method": true, "net_moment_μB_per_formula_unit": 0.0, "site_moments_μB": {"Cr": [2.91, -2.91], "Se2": [0.09, -0.09]}, "with_spin_orbit": {"sizes_of_spin_moments_μB": {"Cr": 2.91}}, "without_it_on_the_same_k_points": {"sizes_of_spin_moments_μB": {"Cr": 2.91}}, "list_of_orders": [{"order": "the ground state's order (spins opposed in none of the Cr–Cr pairs at 3.75 Å, all at 3.83 Å and none at 7.31 Å)", "energy_meV_per_magnetic_atom": -6.0}, {"order": "spins opposed in none of the Cr–Cr pairs at 3.75 Å, all at 3.83 Å and all at 7.31 Å", "energy_meV_per_magnetic_atom": -5.8}, {"order": "spins opposed in half of the Cr–Cr pairs at 3.75 Å, none at 3.83 Å and none at 7.31 Å", "energy_meV_per_magnetic_atom": -0.5}, {"order": "spins opposed in half of the Cr–Cr pairs at 3.75 Å, none at 3.83 Å and all at 7.31 Å", "energy_meV_per_magnetic_atom": -0.4}, {"order": "parallel spins", "energy_meV_per_magnetic_atom": 0}, {"order": "spins opposed in all of the Cr–Cr pairs at 3.75 Å, none at 3.83 Å and all at 7.31 Å", "energy_meV_per_magnetic_atom": 20}]}, "ground_state": {"method": "r²SCAN", "program": "dft", "energy_above_hull_meV_per_atom": 0}, "notes_on_the_results": {"notes": ["By their coarse meshes of k-points, the list's energies can be several meV off.", "Spins are parallel out to 3.75 Å, and opposed in all of the Cr–Cr pairs at 3.82 Å. The spins form (010) layers 1.9 to 3.8 Å apart, two up and two down.", "This is the lowest state found from 13 collinear starts. The list's distances and energies, per Cr, are from rougher runs with fewer k-points, on the structure relaxed from parallel spins. With the two compared states relaxed and with the full k-points, this state lies 6.6 meV per Cr below parallel spins. The list leaves out further states, from +0.3 up.", "The ground state's band edges weren't searched for again with spin–orbit coupling, so its gap with that may be too wide.", "Without a U, the gap in r²SCAN of a compound with moments on an open d shell can be several times too narrow."]}}